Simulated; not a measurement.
{"formula": "CoNi9Al2", "space_group": "P-1", "property": "relaxed structure and formation energy", "method": {"name": "r²SCAN", "program": "dft", "known_error": "On magnetic metals in our tests, it missed measured formation enthalpies by 0.08 eV per atom and volumes by 2% on average. Its competing phases and elements may have used any of our builds. Put on one zero, their energies agreed within 0.13 meV per atom in nine of ten, but about one magnetic run in fifty ended in another state."}, "notes": ["A learned potential took the relaxation's first steps, and DFT finished it. No distortion of lower symmetry was looked for, except any that an order of spins or orbitals brings, so the crystal may be unstable against one.", "The hull is built from a list of measured and predicted phases of these elements, in the same method. Most of those were relaxed by a learned potential and then loosely by DFT, which in a few left the potential's cell as it was.", "In our tests the cohesive energies of 22 transition metals missed by 0.4 eV per atom on average, and a compound carries its elements' errors in proportion.", "The states at the Fermi level are averaged over about 0.1 eV.", "A label such as Ni1 counts that element's sites, in the structure's order.", "The formation energy is relative to ferromagnetic fcc Co (lower in r²SCAN than its usual form), ferromagnetic fcc Ni and fcc Al.", "Our list of phases has no other structure of this formula, so none was compared.", "r²SCAN puts the magnetic metals Cr, Fe and Co too low in energy beside many of their compounds, so one that has been made can seem unstable, most of all where that element is among its competing phases. In our tests, the formation energies of CoSb, Co₂P, Zr₂Co, HfCo₂, FeGe, FeSi and Cr₃Si lay about 0.1 to 0.2 eV per atom above measured ones, but those of Pt's alloys with Cr or Fe (CrPt₃, FePt, FePt₃ and Fe₃Pt) lay about as far below.", "r²SCAN can give a metal moments that are too large, or that the real one lacks, and can choose the wrong order."], "values": {"formation_energy_eV_per_atom": -0.209, "energy_above_hull_meV_per_atom": 78, "cohesive_energy_eV_per_atom": 4.69, "band_gap_eV": 0.0, "states_at_fermi_level_per_eV_per_atom": 0.9, "unenhanced_sommerfeld_coefficient_mJ_per_K2_per_mol_of_atoms": 2.13, "density_g_per_cm3": 8.15, "volume_Å3_per_atom": 10.88, "magnetic_order": "ferromagnetic", "kind_of_order_is_decided_in_this_method": true, "net_moment_μB_per_formula_unit": 5.74, "dimensions_of_bonding": 3, "is_polar": false, "nearest_neighbours_Å": {"Ni–Al": 2.43, "Ni–Ni": 2.43, "Co–Ni": 2.45}, "neighbours": {"Co": "10 Ni at 2.45 to 2.51 Å and 2 Al at 2.45 Å [cuboctahedron]", "Ni1": "8 Ni at 2.46 to 2.54 Å and 4 Al (2 at 2.51 and 2 at 2.52 Å) [cuboctahedron]", "Ni2 and Ni3": "9 Ni at 2.44 to 2.55 Å, 2 Al at 2.50 to 2.53 Å and 1 Co at 2.50 to 2.51 Å [cuboctahedron]", "Ni4": "3 Al (1 at 2.43, 1 at 2.44 and 1 at 2.45 Å), 8 Ni at 2.43 to 2.55 Å and 1 Co at 2.48 Å [cuboctahedron]", "Ni5": "9 Ni at 2.43 to 2.50 Å, 2 Co at 2.45 and 2.47 Å and 1 Al at 2.54 Å [cuboctahedron]", "Al": "10 Ni at 2.43 to 2.54 Å, 1 Co at 2.45 Å and 1 Al at 2.68 Å [cuboctahedron]"}, "lowest_mixture_of_other_formulas": [{"formula": "Ni3Al", "space_group": "Pm-3m", "share_of_atoms": 0.667, "formation_energy_eV_per_atom": -0.424, "structure_is_from": "the Materials Project"}, {"formula": "CoNi8", "space_group": "I4/mmm", "share_of_atoms": 0.214, "formation_energy_eV_per_atom": -0.007, "structure_is_from": "Alexandria"}, {"formula": "CoNi", "space_group": "Pmma", "share_of_atoms": 0.119, "formation_energy_eV_per_atom": -0.024, "structure_is_from": "our own calculations"}], "energy_above_that_mixture_meV_per_atom": 78}, "structure": {"cell": {"a": 4.259, "b": 5.624, "c": 6.093, "alpha": 68.43, "beta": 88.61, "gamma": 74.87}, "sites": [["Co", "1a", 0, 0, 0], ["Ni", "1h", 0.5, 0.5, 0.5], ["Ni", "2i", 0.1623, 0.5017, 0.1668], ["Ni", "2i", 0.2597, 0.7378, 0.7569], ["Ni", "2i", 0.3304, 0.0048, 0.3282], ["Ni", "2i", 0.4215, 0.2452, 0.9209], ["Al", "2i", 0.0902, 0.2337, 0.5857]], "relaxed_in": "r²SCAN", "before_relaxation": {"source": "a calculated one from the Alexandria database", "space_group": "P-1", "cell": {"a": 4.305, "b": 5.681, "c": 6.141, "alpha": 68.47, "beta": 88.66, "gamma": 74.9}, "sites": [["Co", "1a", 0, 0, 0], ["Ni", "1h", 0.5, 0.5, 0.5], ["Ni", "2i", 0.1612, 0.5034, 0.1683], ["Ni", "2i", 0.259, 0.7396, 0.7561], ["Ni", "2i", 0.3298, 0.0045, 0.3278], ["Ni", "2i", 0.4208, 0.2464, 0.9195], ["Al", "2i", 0.0911, 0.2329, 0.5862]]}}, "run_times": {"relaxation_and_ground_state": ["The learned potential PET-OMat, first guess at the structure, which DFT may not use (12 atoms): 11 s on 4 vCPUs (AMD EPYC).", "r²SCAN single point (12 atoms, 72 k-points, spin-polarised): 33 s on 4 vCPUs (Intel Xeon).", "r²SCAN single point, 24 runs: from 15 s (12 atoms, 378 k-points, light settings) to 2.6 min (24 atoms, 189 k-points, spin-polarised, light settings) on 16 vCPUs (Intel Xeon), summing to 28 min.", "r²SCAN relaxation, 2 runs (spin-polarised, 5 steps): 44 s (12 atoms, 324 k-points) and 2.2 min (24 atoms, 360 k-points) on 16 vCPUs (Intel Xeon).", "r²SCAN single point, 2 runs (24 atoms, spin-polarised, light settings): 3.0 min (189 k-points) and 3.4 min (192 k-points) on 16 vCPUs (Intel Xeon).", "r²SCAN single point with band energies, 3 runs (12 atoms, 720 k-points, spin-polarised): from 73 s (bands at 302 k-points) to 2.2 min (bands at 303 k-points) on 16 vCPUs (Intel Xeon), summing to 5.2 min.", "Together these used 11 vCPU-hours."]}}